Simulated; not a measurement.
{"formula": "Sn3N4", "space_group": "Fd-3m", "property": "an insulator's band gap by Slater's half-occupation idea, a semilocal stand-in for GW", "method": {"name": "the DFT-1/2 method, starting from the crystal as relaxed in r²SCAN", "program": "VASP 6.6.1; Quantum ESPRESSO 7.5 for the free atoms' tabulated potentials", "run_in": "PBEsol-1/2", "in_general": "Ferreira, Marques and Teles's method (2008) adds to PBEsol the change in an atom's potential on losing half an electron, cut off to give the widest gap. It is self-consistent, without spin–orbit coupling. Against Tran and Blaha's measured gaps (2017), ours average 0.3 eV too wide for 32 semiconductors (at worst 1.0), and too narrow for five wide-gap oxides (0.5), seven wide-gap halides (1.0), and copper(I) oxide and halides (0.9). Quantum ESPRESSO's atomic code gives that change in the potential, and VASP the levels. Our own scripts trim the change, add it to the PAW data, choose the shells and radii, and find the band edges.", "caveats": ["Its base functional and its rule for d shells were kept here partly because the alternatives overshot measured gaps further, and this crystal may have been among those compared."]}, "caution": "Some of these results are doubtful; see the notes after them.", "values": {"band_gap_in_PBEsol-1/2_in_eV": 1.99, "excess_of_the_least_direct_gap_over_the_band_gap_in_PBEsol-1/2_in_eV": 0}, "structure": {"origin_choice": 2, "cell": {"a": 9.037}, "sites": [["Sn", "8a", 0.125, 0.125, 0.125], ["Sn", "16d", 0.5, 0.5, 0.5], ["N", "32e", 0.259, 0.259, 0.259]], "relaxed_in": "r²SCAN", "starting_structure": "a calculated one from the Materials Project"}, "notes_on_the_results": {"notes": ["Band gap in PBEsol-1/2, by VASP, on the structure that r²SCAN gave: 1.99 eV, direct, at Γ.", "In plain PBEsol, the valence top's projection on the atoms' orbitals is 85% N p and 14% Sn d. Half an electron was taken from N 2p.", "The radius was scanned on a coarser k-mesh, where plain PBEsol gives a gap of 0.48 eV. With N 2p's potential cut off at 1.33, 1.55 and 1.82 Å, the gap is 1.71, 1.98 and 1.79 eV, so 1.57 Å was taken, at the peak of a curve through those.", "With the correction, Sn 4d holds 14% of the top on that mesh, short of the quarter from which a shell is corrected. Correcting it too would give 2.11 eV there, in place of 1.99. That threshold is only a convention, and a like crystal may fall on its other side.", "With the correction, the projection is 85% N p and 15% Sn d at the valence top, and 57% Sn s and 39% N s at the conduction bottom.", "Band gap in r²SCAN itself, by our DFT code in the ground state: 0.92 eV, direct, at Γ."]}, "run_times": {"this_calculation": ["VASP, PBEsol-1/2 ground state and band-edge search, with the coarser runs that choose the correction (14 atoms, 5×5×5 k-mesh): 3.7 min on 16 vCPUs (AMD EPYC)."]}}